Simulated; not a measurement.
{"formula": "LiIn(CN2)2", "space_group": "Pbcn", "property": "spin–orbit splittings at the band edges", "method": {"name": "r²SCAN with spin–orbit coupling", "program": "dft", "known_error": "In our tests on 11 semiconductors with no atom heavier than tellurium, r²SCAN's split-off energies were typically 5% under the measured ones (in Carrier and Wei, arXiv:cond-mat/0403409), while its gaps are usually too narrow, and its spin splittings have had only one test against measurement (Sakano et al., arXiv:1205.3005)."}, "notes": ["The bands, and so the gap, were made self-consistent with spin–orbit coupling, with no atom moved.", "The crystal has an inversion, which with time reversal keeps every level twofold, so no band's spins are split.", "Coordinates of k are in the reciprocal axes of the conventional cell.", "The remaining notes are on the crystal's structure and ground state.", "The gap in r²SCAN is typically 20 to 30% too narrow, by our tests."], "structure": {"cell": {"a": 9.567, "b": 6.756, "c": 5.866}, "sites": [["Li", "4c", 0, 0.1135, 0.25], ["In", "4c", 0, 0.6326, 0.25], ["C", "8d", 0.2505, 0.122, 0.5833], ["N", "8d", 0.1241, 0.1286, 0.5905], ["N", "8d", 0.1204, 0.3879, 0.075]], "relaxed_in": "r²SCAN", "starting_structure": "a calculated one from the Materials Project"}, "values": {"r²SCAN_gap_without_the_coupling_eV": 3.46, "r²SCAN_gap_with_the_coupling_eV": 3.46, "valence_top_at": "near k = (0.04, 0.5, 0.25)", "conduction_bottom_at": "near k = (0, 0, 0.38)", "valence_spin_splitting_meV": 0, "valence_spin_splitting_coefficient_α_eV_Å": 0, "conduction_spin_splitting_meV": 0, "conduction_spin_splitting_coefficient_α_eV_Å": 0}, "ground_state": {"method": "r²SCAN", "program": "dft", "energy_above_hull_meV_per_atom": 0, "magnetic_order": "none"}, "notes_on_the_results": {"notes": ["Without the coupling, neither edge is a threefold level that lies clear of the other bands, so no split-off energy is given."]}, "run_times": {"this_property": ["r²SCAN+SOC single point with band energies (32 atoms, 24 k-points, with a search for the band edges over many further k-points): 18 s on 16 vCPUs (AMD EPYC)."]}}